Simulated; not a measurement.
{"formula": "ZrCuSiAs", "space_group": "P4/nmm", "property": "electric field gradients and quadrupole couplings", "method": {"name": "r²SCAN", "program": "dft", "known_error": "In our tests on 74 crystals, 83 quadrupole couplings of various elements lay typically 10% from the measured ones, and within 25% four times in five, though small ones can be far off."}, "notes": ["The gradients are for atoms at rest. Vzz is the tensor's principal value of largest size. A coupling is the size of eQVzz/h, for the isotope's tabulated quadrupole moment Q (Stone, IAEA, INDC(NDS)-0833, 2021)."], "caution": "Some of these results are doubtful; see the notes after them.", "values": {"sites": {"Zr": {"Vzz_1e21_V_per_m2": 1.71, "asymmetry": 0.0, "isotope": "91Zr", "quadrupole_coupling_size_MHz": 7.27, "highest_NQR_line_MHz": 2.18}, "Cu": {"Vzz_1e21_V_per_m2": 1.64, "asymmetry": 0.0, "Vzz_axis": "along c", "isotope": "63Cu", "quadrupole_coupling_size_MHz": 8.7, "highest_NQR_line_MHz": 4.35}, "Si": {"Vzz_1e21_V_per_m2": -5.38, "asymmetry": 0.0}, "As": {"Vzz_1e21_V_per_m2": 10.3, "asymmetry": 0.0, "isotope": "75As", "quadrupole_coupling_size_MHz": 77.7, "highest_NQR_line_MHz": 38.9}}}, "structure": {"origin_choice": 2, "cell": {"a": 3.65, "c": 9.707}, "sites": [["Zr", "2c", 0.25, 0.25, 0.2785], ["Cu", "2a", 0.75, 0.25, 0], ["Si", "2b", 0.75, 0.25, 0.5], ["As", "2c", 0.25, 0.25, 0.8245]], "relaxed_in": "r²SCAN", "starting_structure": "a calculated one from the Materials Project"}, "ground_state": {"method": "r²SCAN", "program": "dft", "energy_above_hull_meV_per_atom": 14, "magnetic_order": "none"}, "notes_on_the_results": {"notes": ["At Cu, a coarser mesh of k-points changes the gradient by 5%.", "By Löwdin's projections, Cu's d orbitals hold 9.76 electrons, and dxy + dx²−y² − (dxz + dyz)/2 − dz² is +0.02, with z along the axis of Vzz. These counts move charge from anions to cations, so they compare only between sites with like neighbours, and to about 0.03 electron. A positive imbalance makes Vzz more positive, but uneven p orbitals, which aren't counted, often outweigh it.", "At Zr, Si and As, a coarser mesh of k-points may change the gradient by up to a quarter, or by 0.04 × 10²¹ V/m² where it is small."]}, "run_times": {"this_property": ["r²SCAN single point with electric field gradients (8 atoms, 2,904 k-points): 12 s on 16 vCPUs (AMD EPYC).", "r²SCAN single point with electric field gradients (8 atoms, 1,568 k-points): 24 s on 4 vCPUs (AMD EPYC).", "r²SCAN single point (8 atoms, 726 k-points): 17 s on 4 vCPUs (AMD EPYC).", "Together these used 5.9 vCPU-minutes."]}}